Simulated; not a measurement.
{"conductor": "Cu (fcc)", "grain_boundary": "asymmetric 24.7° tilt boundary about [110], (-6 6 5)/(-7 7 1)", "series": ["Asymmetric tilt boundaries about [110] in Cu (fcc)", "The asymmetric 24.7° tilt boundary about [110], (-6 6 5)/(-7 7 1) in cubic conductors"], "method_of_the_energies": "Plane-wave PAW DFT in our DFT code, at 0 K, without vibrations or spin–orbit coupling. The periodic cell has 362 atoms, and two boundaries about 17 Å apart, which an inversion makes alike. r²SCAN relaxed its atoms (to 0.015 eV/Å, on a like mesh, and without the program's test for saddles) and its third vector. The energies are single points on a mesh of 56 k-points in the whole zone, in 2 layers along the normal, with a Gaussian smearing of 0.15 eV extrapolated to none, and with the search for lower electronic states on. Those in PBEsol and RPBE are on r²SCAN's structures, scaled evenly to each method's own bulk volume. The plane waves fade out smoothly around 450 eV in r²SCAN, 450 eV in PBEsol and 450 eV in RPBE. The boundary's energy is the excess over the perfect crystal, strained as each grain is, on the same k-points in the plane, so that much of their error cancels.", "method_of_the_resistance": "Landauer transmission at zero bias between two semi-infinite perfect crystals, from plane-wave PAW DFT in our DFT code, in r²SCAN, PBEsol and LAK (the meta-GGA of Lebeda, Aschebrock and Kümmel), all on one structure. The junction's potential comes from a slab of 516 atoms, with about 15 Å or more of each crystal, k-points that span 38 Å or more, a Gaussian smearing of 0.1 eV and no search for lower electronic states. Each crystal's potential comes from a bulk run of its own. The plane waves fade out smoothly around 450 eV in r²SCAN, 360 eV in PBEsol and 570 eV in LAK. The conductance per area, G, is averaged over the electrons' energies at 300 K, with the atoms at rest, and is summed over 38 inequivalent k-points in r²SCAN, on a fixed mesh of 18×4. With G₁ and G₂ the perfect crystals' ballistic conductances, the specific resistance is 1/G − (1/G₁ + 1/G₂)/2, a formula that takes the arriving electrons' directions to be randomised. 1 fΩ m² is 10⁻¹⁵ Ω m². The junction is one boundary of the periodic cell, cut midway to the next on each side, and not relaxed again. The program's second, refined self-consistent run was left out.", "structure_found_by": "Learned potentials only proposed the structures. 2 independent searches, and one more from their best, made 1,724 trials on the learned NEP89 and PET-MAD-XS, many with annealing, that varied the grains' slide and the boundary's number of atoms. The learned PET-MAD ranked the best. r²SCAN relaxed 5 candidates, and this is the lowest that ended soundly, as the relaxation's mesh ranked them. No larger repeat was tried, and the search kept the boundary to a layer about 10 Å thick.", "tests": "These tests began from our usual meshes, which have a single layer of k-points along the normal. We tested one randomly drawn high-angle boundary in each of nine conductors, in r²SCAN. Grains about 1.7 times as thick changed the energy by at most 3%. Outside MoSi2, they changed the resistance by 4% in Cu and by under 2% in the rest. In six, 18 Å of each crystal in place of 11, and a finer sum over k-points, each changed the resistance by under 1%. MoSi2's changed by 7% with a longer slab and by 2% with a finer sum. Searches twice as long, from other seeds, changed the energy by at most 1.9% for eight boundaries in elemental metals and eight in compounds, but two of their resistances by 5 and 9%. For one boundary each in CoAl, RhAl, IrAl, NiSi and NiSi2, 22 Å of each crystal in place of 15 changed the resistance by at most 0.4%, though a crystal's potential had strayed by up to 0.5 eV. On 15 ordered grain boundaries in 11 conductors, 25 Å of each crystal in the slab changed the resistance by at most 0.5%. As a second code, SIESTA with TBtrans repeated 21 of our smaller general boundaries and faults in PBEsol, on the same structures and by the same formula. Of those, 9 had guests, and all were drawn at random. Our DFT code's whole resistance differed from SIESTA's by a median 0.9%, and by at most 19%.", "lab_check": "This method missed its lab check. As a share of what measured polycrystals show for each boundary crossed, which is itself uncertain by up to twofold, the median resistance of three to five clean general boundaries was about 110% in Al, 30% in Cu and 30% in Ni. Against less certain measurements it was about 110% in Ag, 50% in Au and 90% in Mo. In Zn the search gave too few boundaries to compare. Earlier studies by this method missed too, as real boundaries in bulk metals resisted more than the calculated ones. These energies haven't been compared with measurements.", "geometry": {"chosen": "As one of a series of tilts about [110], with unlike planes on the two sides.", "lower grain": {"plane": "(-6 6 5)", "along_x": "[-1 -1 0]"}, "upper grain": {"plane": "(-7 7 1)", "along_x": "[-1 -1 0]"}, "disorientation_deg": 24.7, "that_smallest_equivalent_rotation's_axis_from_the_boundary's_normal_deg": 90, "within_Brandon's_limit_of": "Σ19, at 1.8° from it", "largest_strain_of_either_grain_in_the_plane_percent": 0.51, "r²SCAN_lattice_constants_A": [3.576, 3.576, 3.576]}, "doubts": ["Some of these results are doubtful; see the notes after them."], "energy_J_m2": {"r²SCAN": 0.88, "PBEsol": 0.92, "RPBE": 0.71}, "resistance": {"r²SCAN": {"specific_resistance_fOhm_m2": 0.223, "conductance_per_fOhm_m2": 0.9091, "perfect_crystal's_ballistic_conductance_per_fOhm_m2": {"lower grain": 1.11, "upper grain": 1.17}, "percent_of_channels_reflected": {"lower grain": 18.2, "upper grain": 22.4}, "percent_that_must_reflect_for_want_of_a_channel_at_the_same_wavevector_of_this_cell": {"lower grain": 0.0, "upper grain": 5.0}, "change_in_the_resistance_on_every_other_k_point_percent": 0.0}, "PBEsol": {"specific_resistance_fOhm_m2": 0.222, "conductance_per_fOhm_m2": 0.91, "perfect_crystal's_ballistic_conductance_per_fOhm_m2": {"lower grain": 1.11, "upper grain": 1.17}, "percent_of_channels_reflected": {"lower grain": 18.0, "upper grain": 22.3}, "percent_that_must_reflect_for_want_of_a_channel_at_the_same_wavevector_of_this_cell": {"lower grain": 0.0, "upper grain": 6.0}, "change_in_the_resistance_on_every_other_k_point_percent": -0.2}, "LAK": {"specific_resistance_fOhm_m2": 0.23, "conductance_per_fOhm_m2": 0.9027, "perfect_crystal's_ballistic_conductance_per_fOhm_m2": {"lower grain": 1.11, "upper grain": 1.17}, "percent_of_channels_reflected": {"lower grain": 18.7, "upper grain": 22.8}, "percent_that_must_reflect_for_want_of_a_channel_at_the_same_wavevector_of_this_cell": {"lower grain": 0.0, "upper grain": 5.0}, "change_in_the_resistance_on_every_other_k_point_percent": 0.8}}, "its_range_across_methods_as_percent_of_their_mean": 3.5, "resistivity_that_one_such_boundary_across_a_line_every_10_nm_would_add_uOhm_cm": {"r²SCAN": 2.23, "PBEsol": 2.22, "LAK": 2.3}, "resistance_over_that_of_a_wall_that_scatters_every_electron_at_random": {"r²SCAN": 0.25, "PBEsol": 0.25, "LAK": 0.26}, "another_form_of_this_boundary": {"about": "In r²SCAN, the next form, as the relaxation's mesh ranked them.", "energy_J_m2": 0.89, "specific_resistance_fOhm_m2": 0.216}, "the_boundary": {"about": "In r²SCAN, against the perfect crystal with as many atoms. An atom is disturbed if its dozen or so nearest neighbours lie, as a root mean square, over 0.25 Å from their places on either side.", "repeat's_area_A2": 126.6, "excess_volume_A3_per_A2": 0.29, "disturbed_atoms_per_nm2": 39.5, "thickness_of_their_layer_A": 5.6, "change_in_pairs_within_3.05_A_per_nm2": {"Cu–Cu": -17.4}, "shortest_distances_A": {"Cu–Cu": {"here": 2.34, "in_the_bulk": 2.53}}, "roomiest_hole's_distance_to_its_atoms_A": {"here": 1.98, "in_the_bulk": 1.79}}, "structure": {"repeat_in_the_plane_A": [[5.0567, 0.0, 0.0], [0.0, 25.0293, 0.0]], "lower_crystal": {"fills_the_heights_below_A": -0.091, "vectors_A": [[-2.5284, 0.0, 0.0], [0.0, -25.0293, 0.0], [1.264, -2.1926, 0.1812]], "atoms_A": [["Cu", 2.528, 12.515, 0.0]]}, "atoms_between_A": [["Cu", 2.528, 12.515, 0.0], ["Cu", 0.0, 12.515, 0.0], ["Cu", 3.793, 10.338, 0.263], ["Cu", 1.265, 10.338, 0.263], ["Cu", 2.529, 8.154, 0.485], ["Cu", 0.001, 8.153, 0.485], ["Cu", 3.793, 5.968, 0.701], ["Cu", 1.265, 5.968, 0.701], ["Cu", 0.001, 3.769, 0.863], ["Cu", 2.529, 3.769, 0.863], ["Cu", 1.265, 1.563, 0.968], ["Cu", 3.794, 1.563, 0.968], ["Cu", 0.001, 24.381, 1.051], ["Cu", 2.529, 24.381, 1.051], ["Cu", 3.794, 22.161, 1.141], ["Cu", 1.265, 22.161, 1.141], ["Cu", 2.53, 19.958, 1.288], ["Cu", 0.001, 19.957, 1.288], ["Cu", 1.265, 17.785, 1.508], ["Cu", 3.794, 17.785, 1.508], ["Cu", 2.529, 15.6, 1.72], ["Cu", 0.001, 15.601, 1.72], ["Cu", 1.266, 13.408, 1.956], ["Cu", 3.794, 13.408, 1.956], ["Cu", 2.53, 11.242, 2.25], ["Cu", 0.002, 11.242, 2.25], ["Cu", 3.794, 9.059, 2.479], ["Cu", 1.266, 9.059, 2.479], ["Cu", 0.002, 6.871, 2.69], ["Cu", 2.53, 6.871, 2.689], ["Cu", 3.794, 4.664, 2.868], ["Cu", 1.266, 4.664, 2.868], ["Cu", 0.002, 2.455, 2.998], ["Cu", 2.53, 2.455, 2.998], ["Cu", 3.794, 0.267, 3.081], ["Cu", 1.266, 0.267, 3.082], ["Cu", 0.002, 23.069, 3.131], ["Cu", 2.53, 23.068, 3.131], ["Cu", 1.266, 20.849, 3.262], ["Cu", 3.795, 20.849, 3.262], ["Cu", 2.53, 18.697, 3.514], ["Cu", 0.002, 18.697, 3.514], ["Cu", 1.266, 16.529, 3.703], ["Cu", 3.794, 16.529, 3.703], ["Cu", 2.531, 14.313, 3.898], ["Cu", 0.002, 14.313, 3.898], ["Cu", 3.795, 12.16, 4.235], ["Cu", 1.267, 12.16, 4.235], ["Cu", 0.002, 9.972, 4.472], ["Cu", 2.53, 9.972, 4.472], ["Cu", 3.795, 7.785, 4.685], ["Cu", 1.267, 7.785, 4.685], ["Cu", 2.531, 5.578, 4.861], ["Cu", 0.003, 5.578, 4.862], ["Cu", 1.267, 3.322, 5.011], ["Cu", 3.795, 3.322, 5.011], ["Cu", 3.795, 23.958, 5.125], ["Cu", 1.266, 23.958, 5.125], ["Cu", 0.003, 1.14, 5.166], ["Cu", 2.531, 1.14, 5.167], ["Cu", 0.003, 21.717, 5.2], ["Cu", 2.532, 21.717, 5.2], ["Cu", 1.267, 19.589, 5.539], ["Cu", 3.795, 19.589, 5.539], ["Cu", 0.002, 17.472, 5.722], ["Cu", 2.531, 17.473, 5.723], ["Cu", 3.796, 15.231, 5.809], ["Cu", 1.268, 15.231, 5.809], ["Cu", 2.532, 13.119, 6.219], ["Cu", 0.004, 13.119, 6.219], ["Cu", 1.267, 10.905, 6.445], ["Cu", 3.796, 10.905, 6.445], ["Cu", 0.005, 8.701, 6.699], ["Cu", 2.534, 8.701, 6.699], ["Cu", 3.798, 6.55, 6.868], ["Cu", 1.269, 6.55, 6.869], ["Cu", 2.532, 4.245, 6.939], ["Cu", 0.004, 4.243, 6.94], ["Cu", 3.798, 22.551, 7.103], ["Cu", 1.269, 22.551, 7.103], ["Cu", 0.003, 24.695, 7.2], ["Cu", 2.531, 24.695, 7.2], ["Cu", 1.27, 1.922, 7.283], ["Cu", 3.798, 1.922, 7.284], ["Cu", 2.533, 20.405, 7.546], ["Cu", 0.005, 20.405, 7.546], ["Cu", 0.005, 16.109, 7.686], ["Cu", 2.534, 16.109, 7.686], ["Cu", 1.269, 18.294, 7.96], ["Cu", 3.797, 18.294, 7.961], ["Cu", 1.27, 14.061, 8.281], ["Cu", 3.798, 14.061, 8.281], ["Cu", 0.004, 11.922, 8.375], ["Cu", 2.532, 11.922, 8.375], ["Cu", 3.801, 9.636, 8.644], ["Cu", 1.273, 9.636, 8.644], ["Cu", 3.797, 5.251, 8.868], ["Cu", 1.269, 5.251, 8.869], ["Cu", 2.537, 3.179, 9.118], ["Cu", 0.008, 22.309, 9.12], ["Cu", 0.009, 3.181, 9.12], ["Cu", 2.536, 22.31, 9.12], ["Cu", 0.01, 7.44, 9.122], ["Cu", 2.538, 7.441, 9.122], ["Cu", 0.014, 0.713, 9.347], ["Cu", 2.542, 0.712, 9.348], ["Cu", 3.799, 16.424, 9.679], ["Cu", 1.271, 16.424, 9.679], ["Cu", 1.273, 20.186, 9.801], ["Cu", 3.802, 20.186, 9.801], ["Cu", 2.541, 10.789, 10.436], ["Cu", 0.013, 10.789, 10.436], ["Cu", 1.276, 23.879, 10.477], ["Cu", 3.805, 23.879, 10.477], ["Cu", 0.01, 14.397, 10.486], ["Cu", 2.538, 14.398, 10.486], ["Cu", 0.011, 18.231, 10.831], ["Cu", 2.539, 18.231, 10.831], ["Cu", 1.278, 2.194, 10.933], ["Cu", 3.805, 2.194, 10.933], ["Cu", 1.28, 8.729, 11.06], ["Cu", 3.808, 8.729, 11.059], ["Cu", 3.814, 6.031, 11.077], ["Cu", 1.285, 6.03, 11.078], ["Cu", 0.015, 21.817, 11.453], ["Cu", 2.544, 21.817, 11.453], ["Cu", 1.279, 12.548, 11.638], ["Cu", 3.807, 12.548, 11.638], ["Cu", 0.015, 0.358, 11.97], ["Cu", 2.543, 0.358, 11.971], ["Cu", 3.811, 16.204, 12.021], ["Cu", 1.282, 16.204, 12.021], ["Cu", 0.018, 4.003, 12.062], ["Cu", 2.546, 4.003, 12.063], ["Cu", 3.809, 19.839, 12.351], ["Cu", 1.28, 19.839, 12.351], ["Cu", 0.019, 7.348, 12.682], ["Cu", 2.548, 7.348, 12.682], ["Cu", 0.02, 10.597, 12.799], ["Cu", 2.549, 10.597, 12.799], ["Cu", 3.81, 23.439, 12.946], ["Cu", 1.282, 23.439, 12.946], ["Cu", 2.548, 14.262, 13.021], ["Cu", 0.019, 14.262, 13.021], ["Cu", 3.812, 2.069, 13.365], ["Cu", 1.284, 2.069, 13.365], ["Cu", 0.02, 17.903, 13.389], ["Cu", 2.548, 17.903, 13.389], ["Cu", 3.813, 5.442, 13.667], ["Cu", 1.284, 5.442, 13.667], ["Cu", 2.548, 21.471, 13.906], ["Cu", 0.02, 21.471, 13.906], ["Cu", 1.285, 8.896, 14.055], ["Cu", 3.814, 8.896, 14.056], ["Cu", 3.815, 12.36, 14.147], ["Cu", 1.286, 12.36, 14.148], ["Cu", 0.021, 0.082, 14.41], ["Cu", 2.549, 0.082, 14.41], ["Cu", 1.287, 15.961, 14.473], ["Cu", 3.815, 15.961, 14.473], ["Cu", 2.549, 3.625, 14.814], ["Cu", 0.021, 3.625, 14.814], ["Cu", 1.286, 19.531, 14.879], ["Cu", 3.815, 19.531, 14.879], ["Cu", 0.022, 7.031, 15.179], ["Cu", 2.551, 7.031, 15.179], ["Cu", 2.551, 10.555, 15.374], ["Cu", 0.023, 10.555, 15.374], ["Cu", 1.287, 23.133, 15.402], ["Cu", 3.815, 23.133, 15.402], ["Cu", 2.553, 14.062, 15.541], ["Cu", 0.024, 14.062, 15.541], ["Cu", 1.287, 1.707, 15.877], ["Cu", 3.816, 1.707, 15.877], ["Cu", 0.024, 17.611, 15.911], ["Cu", 2.553, 17.611, 15.911], ["Cu", 3.816, 5.202, 16.286], ["Cu", 1.287, 5.202, 16.286], ["Cu", 2.553, 21.165, 16.386], ["Cu", 0.024, 21.165, 16.386], ["Cu", 3.817, 8.693, 16.565], ["Cu", 1.289, 8.693, 16.565]], "upper_crystal": {"fills_the_heights_above_A": 16.637, "vectors_A": [[-2.5284, 0.0, 0.0], [-1.2642, -12.5146, 0.0], [0.0, 3.5392, 0.3603]], "atoms_A": [["Cu", 3.817, 8.691, 16.457]]}}, "notes_on_the_results": {"doubts": ["Atoms in the middle between the two boundaries lie up to 0.2 Å from the crystal's sites, so the junction is strained where it meets the perfect crystals, and a longer cell may give other values.", "In PBEsol: a crystal's potential in the slab strays from its bulk's by over 0.15 eV somewhere, so the slab may be too short."]}, "run_times": ["r²SCAN relaxation of the bulk, in our DFT code (1 atoms): 6 s on 16 vCPUs (AMD EPYC).", "r²SCAN relaxation of the two strained crystals, in our DFT code (1 atoms): 19 s on one H200.", "search for the boundary's low forms, on the learned potentials NEP89, PET-MAD-XS and PET-MAD, 3 runs: 2,833 to 3,155 s each on 32 vCPUs (AMD EPYC, Intel Xeon).", "r²SCAN relaxation of a form of the boundary, in our DFT code, 5 runs (338 to 362 atoms): 55 to 71 s each on one H100.", "r²SCAN single points of the grains' perfect crystals, in our DFT code (1 atoms): 31 s on 16 vCPUs (AMD EPYC).", "r²SCAN single point of the bicrystal, in our DFT code, 2 runs (362 atoms): 187 to 191 s each on one H100.", "r²SCAN single points of the grains' perfect crystals, in our DFT code (1 atoms): 13 s on one H100.", "PBEsol relaxation of the bulk, in our DFT code (1 atoms): 6 s on 16 vCPUs (AMD EPYC).", "PBEsol single point of the bicrystal, in our DFT code (362 atoms): 117 s on one H100.", "PBEsol single points of the grains' perfect crystals, in our DFT code (1 atoms): 22 s on one H100.", "RPBE relaxation of the bulk, in our DFT code (1 atoms): 6 s on 16 vCPUs (AMD EPYC).", "RPBE single point of the bicrystal, in our DFT code (362 atoms): 151 s on one H100.", "RPBE single points of the grains' perfect crystals, in our DFT code (1 atoms): 27 s on one H100.", "r²SCAN transmission in our DFT code, 2 runs (516 atoms): 438 to 440 s each on one H100.", "PBEsol transmission in our DFT code (516 atoms): 351 s on one H100.", "transmission in our DFT code, with no result as it ran out of memory: 178 s on one H100.", "LAK transmission in our DFT code, in which at least one calculation stopped for want of memory: 4 s on 32 vCPUs (AMD EPYC).", "LAK transmission in our DFT code (516 atoms): 820 s on one H100."]}